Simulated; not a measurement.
{"material": "amorphous Ta₀.₉Sn₀.₁O₂.₄₅ on GaN", "family": "amorphous insulators on GaN and silicon carbide", "design": {"channel": "GaN", "host": "Ta", "guest": "Sn", "share": 0.1, "nitrogen": 0}, "what": "one periodic stack of amorphous Ta₀.₉Sn₀.₁O₂.₄₅ and GaN(0001), with two interfaces", "formula": "Ga120Sn3Ta28H18N120O85", "method": "Quenched from the melt with the learned potential PET-MAD, and partly relaxed in r²SCAN with the channel's inner planes held. The barriers use this stack's line-up, HSE06 edges for the channel, and dielectric-dependent PBE0 edges for the vibrating glass. The channel is two mirrored halves, whose backs are capped with hydrogen and face each other across a gap.", "check_against_measurements": {"summary": "Barriers for holes were compared with 18 photoemission values from three groups, mostly of simple oxides on GaN. A change of insulator within one group's values was 0.63 eV off, against 1.03 eV for predicting no change, but among the metal oxides alone it was hardly better than predicting no change. Barriers for electrons failed the same check (1.6 eV off, no better than no change), and oxynitrides, the interface's own dipole and the other properties are unchecked.", "properties": {"barrier for holes": {"bar": "missed, with an error in a change of 0.63 eV, where 0.5 was allowed and predicting no change gives 1.03", "least_change_taken_as_resolved": "0.65 eV"}}, "failed": {"barrier for electrons": "an error in a change of 1.63 eV, against a bar of 0.50 and 1.60 for predicting no change"}}, "known_limit": "Against 12 measured cases on GaN and SiC, ten of this method's conduction edges were within about 0.8 eV, as often high as low. MgO's was about 3 eV too low, and that of an oxide of Al and Ti 1.5 eV too high. So a change in the barrier for electrons between insulators was no better than predicting none.", "caveats": ["By our own rule, a cell is partly crystallised if its cations' strongest Bragg peak is over half a perfect crystal's. Glassy ones have 0.15 to 0.4 of it, and some lie between.", "The hybrid's gaps of these glasses can miss those of real films by about 2 eV either way. Silica's is 9.9 eV against a measured 8.9 (Afanas'ev and Stesmans, 2000), and MgO's barriers on GaN are 2.3 eV for holes and 0.1 for electrons, against a measured 1.2 and 2.8 (Supardan and colleagues, 2019)."], "against_photoemission": "This very pair wasn't compared. In the check's Ta₂O₅ on GaN, the insulator's conduction edge over the channel's valence edge is 0.78 eV above one group's measured value, and the barrier for holes is 0.44 eV above one group's measured value. This design may miss by another amount.", "quench_ps": 13.8, "partly_crystallised": false, "strongest_bragg_peak_of_the_cations": 0.222, "barriers_ev": {"electrons": 1.443, "holes": 1.056}, "r2scan_gap_at_one_k_point_ev": 2.229, "largest_force_left_ev_angstrom": 0.091, "structure_from_learned_potential": {"lattice_angstrom": [[9.567, 5.524, 0.0], [-9.567, 5.524, 0.0], [0.0, 0.0, 46.98]], "sites_fractional": [["Ga", 0.0012, 0.5031, 0.5991], ["Ga", 0.1653, 0.8369, 0.6016], ["Ga", 0.9954, 0.9968, 0.5957], ["Ga", 0.1673, 0.3333, 0.5959], ["Ga", 0.3296, 0.6656, 0.5962], ["Ga", 0.3344, 0.1676, 0.5968], ["Ga", 0.5016, 0.5008, 0.5949], ["Ga", 0.6668, 0.8342, 0.5958], ["Ga", 0.499, 0.9994, 0.5958], ["Ga", 0.6652, 0.3337, 0.5968], ["Ga", 0.832, 0.6676, 0.5963], ["Ga", 0.8322, 0.1666, 0.5942], ["N", 0.164, 0.6709, 0.5847], ["N", 0.331, 0.9989, 0.5844], ["N", 0.1644, 0.1634, 0.5837], ["N", 0.3337, 0.5009, 0.5828], ["N", 0.4992, 0.8332, 0.5832], ["N", 0.4996, 0.3328, 0.5822], ["N", 0.6666, 0.6684, 0.5826], ["N", 0.8312, 0.9999, 0.5819], ["N", 0.6645, 0.1674, 0.583], ["N", 0.8335, 0.5003, 0.5843], ["N", 0.0004, 0.8317, 0.5839], ["N", 0.0011, 0.3364, 0.5841], ["Ga", 0.1657, 0.6679, 0.5429], ["Ga", 0.3319, 0.999, 0.5425], ["Ga", 0.1666, 0.166, 0.5419], ["Ga", 0.3336, 0.5005, 0.5415], ["Ga", 0.4999, 0.8332, 0.5417], ["Ga", 0.5, 0.3329, 0.5414], ["Ga", 0.667, 0.667, 0.5414], ["Ga", 0.8331, 0.9996, 0.5411], ["Ga", 0.6659, 0.1669, 0.5415], ["Ga", 0.8337, 0.5, 0.5424], ["Ga", 0.001, 0.8328, 0.5423], ["Ga", 0.0007, 0.3348, 0.542], ["N", 0.0, 0.5, 0.5283], ["N", 0.1667, 0.8333, 0.5283], ["N", 0.0, 0.0, 0.5283], ["N", 0.1667, 0.3333, 0.5283], ["N", 0.3333, 0.6667, 0.5283], ["N", 0.3333, 0.1667, 0.5283], ["N", 0.5, 0.5, 0.5283], ["N", 0.6667, 0.8333, 0.5283], ["N", 0.5, 0.0, 0.5283], ["N", 0.6667, 0.3333, 0.5283], ["N", 0.8333, 0.6667, 0.5283], ["N", 0.8333, 0.1667, 0.5283], ["Ga", 0.0, 0.5, 0.4867], ["Ga", 0.1667, 0.8333, 0.4867], ["Ga", 0.0, 0.0, 0.4867], ["Ga", 0.1667, 0.3333, 0.4867], ["Ga", 0.3333, 0.6667, 0.4867], ["Ga", 0.3333, 0.1667, 0.4867], ["Ga", 0.5, 0.5, 0.4867], ["Ga", 0.6667, 0.8333, 0.4867], ["Ga", 0.5, 0.0, 0.4867], ["Ga", 0.6667, 0.3333, 0.4867], ["Ga", 0.8333, 0.6667, 0.4867], ["Ga", 0.8333, 0.1667, 0.4867], ["N", 0.1667, 0.6667, 0.473], ["N", 0.3333, 1.0, 0.473], ["N", 0.1667, 0.1667, 0.473], ["N", 0.3333, 0.5, 0.473], ["N", 0.5, 0.8333, 0.473], ["N", 0.5, 0.3333, 0.473], ["N", 0.6667, 0.6667, 0.473], ["N", 0.8333, 1.0, 0.473], ["N", 0.6667, 0.1667, 0.473], ["N", 0.8333, 0.5, 0.473], ["N", 0.0, 0.8333, 0.473], ["N", 1.0, 0.3333, 0.473], ["Ga", 0.1667, 0.6667, 0.4314], ["Ga", 0.3333, 1.0, 0.4314], ["Ga", 0.1667, 0.1667, 0.4314], ["Ga", 0.3333, 0.5, 0.4314], ["Ga", 0.5, 0.8333, 0.4314], ["Ga", 0.5, 0.3333, 0.4314], ["Ga", 0.6667, 0.6667, 0.4314], ["Ga", 0.8333, 1.0, 0.4314], ["Ga", 0.6667, 0.1667, 0.4314], ["Ga", 0.8333, 0.5, 0.4314], ["Ga", 0.0, 0.8333, 0.4314], ["Ga", 1.0, 0.3333, 0.4314], ["N", 0.0, 0.5, 0.4178], ["N", 0.1667, 0.8333, 0.4178], ["N", 0.0, 0.0, 0.4178], ["N", 0.1667, 0.3333, 0.4178], ["N", 0.3333, 0.6667, 0.4178], ["N", 0.3333, 0.1667, 0.4178], ["N", 0.5, 0.5, 0.4178], ["N", 0.6667, 0.8333, 0.4178], ["N", 0.5, 0.0, 0.4178], ["N", 0.6667, 0.3333, 0.4178], ["N", 0.8333, 0.6667, 0.4178], ["N", 0.8333, 0.1667, 0.4178], ["Ga", 0.0, 0.5, 0.3761], ["Ga", 0.1667, 0.8333, 0.3761], ["Ga", 0.0, 0.0, 0.3761], ["Ga", 0.1667, 0.3333, 0.3761], ["Ga", 0.3333, 0.6667, 0.3761], ["Ga", 0.3333, 0.1667, 0.3761], ["Ga", 0.5, 0.5, 0.3761], ["Ga", 0.6667, 0.8333, 0.3761], ["Ga", 0.5, 0.0, 0.3761], ["Ga", 0.6667, 0.3333, 0.3761], ["Ga", 0.8333, 0.6667, 0.3761], ["Ga", 0.8333, 0.1667, 0.3761], ["N", 0.1667, 0.6667, 0.3625], ["N", 0.3333, 1.0, 0.3625], ["N", 0.1667, 0.1667, 0.3625], ["N", 0.3333, 0.5, 0.3625], ["N", 0.5, 0.8333, 0.3625], ["N", 0.5, 0.3333, 0.3625], ["N", 0.6667, 0.6667, 0.3625], ["N", 0.8333, 1.0, 0.3625], ["N", 0.6667, 0.1667, 0.3625], ["N", 0.8333, 0.5, 0.3625], ["N", 0.0, 0.8333, 0.3625], ["N", 1.0, 0.3333, 0.3625], ["H", 0.3333, 1.0, 0.3408], ["H", 0.1667, 0.1667, 0.3408], ["H", 0.3333, 0.5, 0.3408], ["H", 0.5, 0.8333, 0.3408], ["H", 0.6667, 0.6667, 0.3408], ["H", 0.6667, 0.1667, 0.3408], ["H", 0.8333, 0.5, 0.3408], ["H", 0.0, 0.8333, 0.3408], ["H", 1.0, 0.3333, 0.3408], ["Ga", 0.0054, 0.5059, 0.0014], ["Ga", 0.1683, 0.84, 0.0012], ["Ga", 0.9999, 0.0015, 0.9994], ["Ga", 0.1672, 0.3313, 0.9997], ["Ga", 0.3391, 0.6735, 0.9998], ["Ga", 0.3399, 0.1709, 0.0001], ["Ga", 0.4949, 0.4986, 0.9977], ["Ga", 0.67, 0.8398, 0.0005], ["Ga", 0.507, 0.0057, 0.0029], ["Ga", 0.6711, 0.3381, 0.9993], ["Ga", 0.8308, 0.672, 0.9995], ["Ga", 0.835, 0.1709, 0.0007], ["N", 0.1714, 0.6735, 0.0132], ["N", 0.3381, 0.0045, 0.0141], ["N", 0.1689, 0.1658, 0.0134], ["N", 0.3303, 0.5014, 0.0128], ["N", 0.5036, 0.8366, 0.0152], ["N", 0.5063, 0.3394, 0.0133], ["N", 0.6603, 0.6661, 0.0129], ["N", 0.8367, 0.0058, 0.0142], ["N", 0.6729, 0.1755, 0.0146], ["N", 0.8369, 0.5073, 0.0129], ["N", 0.9982, 0.8357, 0.0138], ["N", 0.0044, 0.3374, 0.0138], ["Ga", 0.1679, 0.6678, 0.0551], ["Ga", 0.334, 0.001, 0.0555], ["Ga", 0.1668, 0.1662, 0.055], ["Ga", 0.3333, 0.5002, 0.0546], ["Ga", 0.5007, 0.8333, 0.0558], ["Ga", 0.5014, 0.3347, 0.0548], ["Ga", 0.6651, 0.666, 0.0546], ["Ga", 0.8339, 0.0007, 0.0553], ["Ga", 0.6682, 0.1685, 0.0557], ["Ga", 0.8334, 0.5011, 0.0549], ["Ga", 0.9992, 0.8336, 0.0552], ["Ga", 0.001, 0.3336, 0.0553], ["N", 0.0, 0.5, 0.0689], ["N", 0.1667, 0.8333, 0.0689], ["N", 0.0, 0.0, 0.0689], ["N", 0.1667, 0.3333, 0.0689], ["N", 0.3333, 0.6667, 0.0689], ["N", 0.3333, 0.1667, 0.0689], ["N", 0.5, 0.5, 0.0689], ["N", 0.6667, 0.8333, 0.0689], ["N", 0.5, 0.0, 0.0689], ["N", 0.6667, 0.3333, 0.0689], ["N", 0.8333, 0.6667, 0.0689], ["N", 0.8333, 0.1667, 0.0689], ["Ga", 0.0, 0.5, 0.1106], ["Ga", 0.1667, 0.8333, 0.1106], ["Ga", 0.0, 0.0, 0.1106], ["Ga", 0.1667, 0.3333, 0.1106], ["Ga", 0.3333, 0.6667, 0.1106], ["Ga", 0.3333, 0.1667, 0.1106], ["Ga", 0.5, 0.5, 0.1106], ["Ga", 0.6667, 0.8333, 0.1106], ["Ga", 0.5, 0.0, 0.1106], ["Ga", 0.6667, 0.3333, 0.1106], ["Ga", 0.8333, 0.6667, 0.1106], ["Ga", 0.8333, 0.1667, 0.1106], ["N", 0.1667, 0.6667, 0.1242], ["N", 0.3333, 1.0, 0.1242], ["N", 0.1667, 0.1667, 0.1242], ["N", 0.3333, 0.5, 0.1242], ["N", 0.5, 0.8333, 0.1242], ["N", 0.5, 0.3333, 0.1242], ["N", 0.6667, 0.6667, 0.1242], ["N", 0.8333, 1.0, 0.1242], ["N", 0.6667, 0.1667, 0.1242], ["N", 0.8333, 0.5, 0.1242], ["N", 0.0, 0.8333, 0.1242], ["N", 1.0, 0.3333, 0.1242], ["Ga", 0.1667, 0.6667, 0.1658], ["Ga", 0.3333, 1.0, 0.1658], ["Ga", 0.1667, 0.1667, 0.1658], ["Ga", 0.3333, 0.5, 0.1658], ["Ga", 0.5, 0.8333, 0.1658], ["Ga", 0.5, 0.3333, 0.1658], ["Ga", 0.6667, 0.6667, 0.1658], ["Ga", 0.8333, 1.0, 0.1658], ["Ga", 0.6667, 0.1667, 0.1658], ["Ga", 0.8333, 0.5, 0.1658], ["Ga", 0.0, 0.8333, 0.1658], ["Ga", 1.0, 0.3333, 0.1658], ["N", 0.0, 0.5, 0.1795], ["N", 0.1667, 0.8333, 0.1795], ["N", 0.0, 0.0, 0.1795], ["N", 0.1667, 0.3333, 0.1795], ["N", 0.3333, 0.6667, 0.1795], ["N", 0.3333, 0.1667, 0.1795], ["N", 0.5, 0.5, 0.1795], ["N", 0.6667, 0.8333, 0.1795], ["N", 0.5, 0.0, 0.1795], ["N", 0.6667, 0.3333, 0.1795], ["N", 0.8333, 0.6667, 0.1795], ["N", 0.8333, 0.1667, 0.1795], ["Ga", 0.0, 0.5, 0.2211], ["Ga", 0.1667, 0.8333, 0.2211], ["Ga", 0.0, 0.0, 0.2211], ["Ga", 0.1667, 0.3333, 0.2211], ["Ga", 0.3333, 0.6667, 0.2211], ["Ga", 0.3333, 0.1667, 0.2211], ["Ga", 0.5, 0.5, 0.2211], ["Ga", 0.6667, 0.8333, 0.2211], ["Ga", 0.5, 0.0, 0.2211], ["Ga", 0.6667, 0.3333, 0.2211], ["Ga", 0.8333, 0.6667, 0.2211], ["Ga", 0.8333, 0.1667, 0.2211], ["N", 0.1667, 0.6667, 0.2348], ["N", 0.3333, 1.0, 0.2348], ["N", 0.1667, 0.1667, 0.2348], ["N", 0.3333, 0.5, 0.2348], ["N", 0.5, 0.8333, 0.2348], ["N", 0.5, 0.3333, 0.2348], ["N", 0.6667, 0.6667, 0.2348], ["N", 0.8333, 1.0, 0.2348], ["N", 0.6667, 0.1667, 0.2348], ["N", 0.8333, 0.5, 0.2348], ["N", 0.0, 0.8333, 0.2348], ["N", 1.0, 0.3333, 0.2348], ["H", 0.3333, 1.0, 0.2565], ["H", 0.1667, 0.1667, 0.2565], ["H", 0.3333, 0.5, 0.2565], ["H", 0.5, 0.8333, 0.2565], ["H", 0.6667, 0.6667, 0.2565], ["H", 0.6667, 0.1667, 0.2565], ["H", 0.8333, 0.5, 0.2565], ["H", 0.0, 0.8333, 0.2565], ["H", 1.0, 0.3333, 0.2565], ["O", 0.2014, 0.334, 0.6341], ["Ta", 0.5072, 0.8703, 0.9406], ["O", 0.9089, 0.2754, 0.9121], ["O", 0.9705, 0.8402, 0.6808], ["Ta", 0.7932, 0.813, 0.9338], ["O", 0.396, 0.912, 0.8663], ["O", 0.011, 0.5036, 0.9617], ["Ta", 0.7137, 0.804, 0.7785], ["O", 0.8183, 0.1486, 0.633], ["O", 0.5146, 0.4817, 0.6341], ["O", 0.7448, 0.6731, 0.9007], ["O", 0.6546, 0.0414, 0.8381], ["Ta", 0.1185, 0.7072, 0.7987], ["O", 0.3606, 0.9, 0.9254], ["O", 0.7, 0.645, 0.8031], ["O", 0.7416, 0.3112, 0.812], ["O", 0.5183, 0.3426, 0.6785], ["Ta", 0.0424, 0.3342, 0.878], ["O", 0.0143, 0.4953, 0.7195], ["O", 0.0059, 0.5126, 0.6382], ["O", 0.5545, 0.5699, 0.8481], ["O", 0.689, 0.8736, 0.9615], ["Ta", 0.4975, 0.6252, 0.7144], ["Ta", 0.569, 0.9143, 0.8694], ["O", 0.3472, 0.6341, 0.7314], ["O", 0.2588, 0.7424, 0.8268], ["O", 0.1591, 0.6558, 0.7644], ["Ta", 0.5034, 0.2446, 0.7655], ["O", 0.7982, 0.6616, 0.6356], ["O", 0.2906, 0.4106, 0.8162], ["O", 0.6707, 0.6498, 0.6829], ["Ta", 0.9336, 0.6844, 0.8864], ["O", 0.6426, 0.7234, 0.7409], ["O", 0.8041, 0.6987, 0.9617], ["O", 0.8261, 0.5053, 0.6809], ["O", 0.1615, 0.8696, 0.6404], ["Ta", 0.673, 0.5042, 0.6614], ["O", 0.7912, 0.5646, 0.8545], ["O", 0.8807, 0.5168, 0.9111], ["O", 0.1403, 0.3841, 0.7709], ["O", 0.2415, 0.2042, 0.6857], ["Sn", 0.5327, 0.6049, 0.8901], ["O", 0.1627, 0.878, 0.9637], ["O", 0.1492, 0.7008, 0.6839], ["O", 0.5522, 0.1136, 0.7805], ["O", 0.4155, 0.4121, 0.9039], ["O", 0.1184, 0.1248, 0.7919], ["Ta", 0.7742, 0.7462, 0.8404], ["Ta", 0.1605, 0.5097, 0.742], ["O", 0.5231, 0.7887, 0.6921], ["Ta", 0.3424, 0.3499, 0.6574], ["O", 0.5858, 0.742, 0.9218], ["Ta", 0.8642, 0.388, 0.9389], ["Ta", 0.3186, 0.3019, 0.937], ["O", 0.5553, 0.0153, 0.9654], ["O", 0.4369, 0.4563, 0.9602], ["O", 0.9466, 0.8266, 0.8597], ["O", 0.9666, 0.3223, 0.6789], ["Ta", 0.2471, 0.2661, 0.7229], ["O", 0.8987, 0.3554, 0.8607], ["Ta", 0.1631, 0.8757, 0.6813], ["Sn", 0.5029, 0.1606, 0.6602], ["O", 0.8172, 0.9847, 0.6826], ["Ta", 0.7055, 0.1203, 0.8017], ["O", 0.7072, 0.3452, 0.9601], ["Ta", 0.9958, 0.5114, 0.6782], ["Ta", 0.0962, 0.2664, 0.8044], ["O", 0.0778, 0.1193, 0.7369], ["Ta", 0.816, 0.1485, 0.6712], ["O", 0.6789, 0.8214, 0.8633], ["O", 0.6807, 0.9568, 0.7796], ["O", 0.6235, 0.3305, 0.7387], ["O", 0.8669, 0.2062, 0.9612], ["O", 0.6557, 0.1469, 0.6819], ["O", 0.1207, 0.2561, 0.9078], ["O", 0.5052, 0.378, 0.7916], ["O", 0.1331, 0.9054, 0.7238], ["O", 0.4219, 0.7101, 0.8759], ["O", 0.6606, 0.3329, 0.6363], ["Ta", 0.0942, 0.9743, 0.7572], ["O", 0.4249, 0.4384, 0.7315], ["O", 0.352, 0.0133, 0.684], ["O", 0.1553, 0.2854, 0.9598], ["O", 0.8214, 0.8913, 0.815], ["O", 0.3187, 0.1609, 0.7492], ["O", 0.1579, 0.8878, 0.7854], ["O", 0.8992, 0.1984, 0.7974], ["O", 0.2461, 0.1036, 0.9163], ["O", 0.8999, 0.8653, 0.7626], ["O", 0.1638, 0.3728, 0.716], ["Ta", 0.199, 0.9233, 0.926], ["O", 0.3869, 0.5031, 0.6802], ["O", 0.3606, 0.1898, 0.636], ["O", 0.3248, 0.6695, 0.6349], ["O", 0.3788, 0.7157, 0.9617], ["O", 0.9853, 0.8272, 0.918], ["O", 0.0371, 0.6306, 0.8581], ["O", 0.616, 0.9869, 0.9049], ["O", 0.9705, 0.0035, 0.9601], ["O", 0.9405, 0.9548, 0.633], ["O", 0.6542, 0.8244, 0.6358], ["Sn", 0.4831, 0.8155, 0.654], ["O", 0.1775, 0.5196, 0.8787], ["Ta", 0.9739, 0.153, 0.9361], ["Ta", 0.2435, 0.7183, 0.8666], ["Ta", 0.8811, 0.4715, 0.8314], ["O", 0.5008, 0.6703, 0.79], ["O", 0.0408, 0.497, 0.8119], ["O", 0.0636, 0.2463, 0.8462], ["O", 0.4996, 0.9934, 0.6362], ["Ta", 0.826, 0.8395, 0.6611], ["O", 0.1498, 0.7821, 0.8943], ["Ta", 0.4822, 0.5177, 0.8099], ["O", 0.3622, 0.1941, 0.9617], ["O", 0.9311, 0.6432, 0.8067], ["O", 0.864, 0.9961, 0.9135]]}, "structure_after_r2scan": {"lattice_angstrom": [[9.567, 5.524, 0.0], [-9.567, 5.524, 0.0], [0.0, 0.0, 46.98]], "sites_fractional": [["Ga", 0.0004, 0.5015, 0.5989], ["Ga", 0.1646, 0.8348, 0.6015], ["Ga", 0.9946, 0.9948, 0.5961], ["Ga", 0.1666, 0.3313, 0.5961], ["Ga", 0.3289, 0.6639, 0.5964], ["Ga", 0.3341, 0.1656, 0.5967], ["Ga", 0.501, 0.4988, 0.5952], ["Ga", 0.6661, 0.8325, 0.5962], ["Ga", 0.4985, 0.9974, 0.5959], ["Ga", 0.6647, 0.3316, 0.5969], ["Ga", 0.8314, 0.6657, 0.5965], ["Ga", 0.831, 0.1644, 0.5946], ["N", 0.1638, 0.6692, 0.5845], ["N", 0.3306, 0.997, 0.5843], ["N", 0.164, 0.1615, 0.5838], ["N", 0.3331, 0.499, 0.583], ["N", 0.4988, 0.8316, 0.5832], ["N", 0.4993, 0.3314, 0.5823], ["N", 0.6659, 0.6667, 0.5827], ["N", 0.8305, 0.9981, 0.5821], ["N", 0.664, 0.1655, 0.583], ["N", 0.8327, 0.4986, 0.5842], ["N", 0.9999, 0.8301, 0.5839], ["N", 0.0002, 0.3343, 0.5842], ["Ga", 0.1658, 0.6678, 0.5429], ["Ga", 0.3319, 0.9988, 0.5425], ["Ga", 0.1665, 0.1658, 0.542], ["Ga", 0.3336, 0.5003, 0.5417], ["Ga", 0.5, 0.8331, 0.5418], ["Ga", 0.5001, 0.3329, 0.5415], ["Ga", 0.6668, 0.6669, 0.5415], ["Ga", 0.8329, 0.9994, 0.5412], ["Ga", 0.6658, 0.1667, 0.5416], ["Ga", 0.8335, 0.4998, 0.5424], ["Ga", 0.0009, 0.8326, 0.5424], ["Ga", 0.0005, 0.3345, 0.5422], ["N", 0.0, 0.5, 0.5283], ["N", 0.1667, 0.8333, 0.5283], ["N", 0.0, 0.0, 0.5283], ["N", 0.1667, 0.3333, 0.5283], ["N", 0.3333, 0.6667, 0.5283], ["N", 0.3333, 0.1667, 0.5283], ["N", 0.5, 0.5, 0.5283], ["N", 0.6667, 0.8333, 0.5283], ["N", 0.5, 0.0, 0.5283], ["N", 0.6667, 0.3333, 0.5283], ["N", 0.8333, 0.6667, 0.5283], ["N", 0.8333, 0.1667, 0.5283], ["Ga", 0.0, 0.5, 0.4867], ["Ga", 0.1667, 0.8333, 0.4867], ["Ga", 0.0, 0.0, 0.4867], ["Ga", 0.1667, 0.3333, 0.4867], ["Ga", 0.3333, 0.6667, 0.4867], ["Ga", 0.3333, 0.1667, 0.4867], ["Ga", 0.5, 0.5, 0.4867], ["Ga", 0.6667, 0.8333, 0.4867], ["Ga", 0.5, 0.0, 0.4867], ["Ga", 0.6667, 0.3333, 0.4867], ["Ga", 0.8333, 0.6667, 0.4867], ["Ga", 0.8333, 0.1667, 0.4867], ["N", 0.1667, 0.6667, 0.473], ["N", 0.3333, 1.0, 0.473], ["N", 0.1667, 0.1667, 0.473], ["N", 0.3333, 0.5, 0.473], ["N", 0.5, 0.8333, 0.473], ["N", 0.5, 0.3333, 0.473], ["N", 0.6667, 0.6667, 0.473], ["N", 0.8333, 1.0, 0.473], ["N", 0.6667, 0.1667, 0.473], ["N", 0.8333, 0.5, 0.473], ["N", 0.0, 0.8333, 0.473], ["N", 1.0, 0.3333, 0.473], ["Ga", 0.1667, 0.6667, 0.4314], ["Ga", 0.3333, 1.0, 0.4314], ["Ga", 0.1667, 0.1667, 0.4314], ["Ga", 0.3333, 0.5, 0.4314], ["Ga", 0.5, 0.8333, 0.4314], ["Ga", 0.5, 0.3333, 0.4314], ["Ga", 0.6667, 0.6667, 0.4314], ["Ga", 0.8333, 1.0, 0.4314], ["Ga", 0.6667, 0.1667, 0.4314], ["Ga", 0.8333, 0.5, 0.4314], ["Ga", 0.0, 0.8333, 0.4314], ["Ga", 1.0, 0.3333, 0.4314], ["N", 0.0, 0.5, 0.4178], ["N", 0.1667, 0.8333, 0.4178], ["N", 0.0, 0.0, 0.4178], ["N", 0.1667, 0.3333, 0.4178], ["N", 0.3333, 0.6667, 0.4178], ["N", 0.3333, 0.1667, 0.4178], ["N", 0.5, 0.5, 0.4178], ["N", 0.6667, 0.8333, 0.4178], ["N", 0.5, 0.0, 0.4178], ["N", 0.6667, 0.3333, 0.4178], ["N", 0.8333, 0.6667, 0.4178], ["N", 0.8333, 0.1667, 0.4178], ["Ga", 0.0, 0.5, 0.3761], ["Ga", 0.1667, 0.8333, 0.3761], ["Ga", 0.0, 0.0, 0.3761], ["Ga", 0.1667, 0.3333, 0.3761], ["Ga", 0.3333, 0.6667, 0.3761], ["Ga", 0.3333, 0.1667, 0.3761], ["Ga", 0.5, 0.5, 0.3761], ["Ga", 0.6667, 0.8333, 0.3761], ["Ga", 0.5, 0.0, 0.3761], ["Ga", 0.6667, 0.3333, 0.3761], ["Ga", 0.8333, 0.6667, 0.3761], ["Ga", 0.8333, 0.1667, 0.3761], ["N", 0.1667, 0.6667, 0.3625], ["N", 0.3333, 1.0, 0.3625], ["N", 0.1667, 0.1667, 0.3625], ["N", 0.3333, 0.5, 0.3625], ["N", 0.5, 0.8333, 0.3625], ["N", 0.5, 0.3333, 0.3625], ["N", 0.6667, 0.6667, 0.3625], ["N", 0.8333, 1.0, 0.3625], ["N", 0.6667, 0.1667, 0.3625], ["N", 0.8333, 0.5, 0.3625], ["N", 0.0, 0.8333, 0.3625], ["N", 1.0, 0.3333, 0.3625], ["H", 0.3333, 1.0, 0.3408], ["H", 0.1667, 0.1667, 0.3408], ["H", 0.3333, 0.5, 0.3408], ["H", 0.5, 0.8333, 0.3408], ["H", 0.6667, 0.6667, 0.3408], ["H", 0.6667, 0.1667, 0.3408], ["H", 0.8333, 0.5, 0.3408], ["H", 0.0, 0.8333, 0.3408], ["H", 1.0, 0.3333, 0.3408], ["Ga", 0.0044, 0.5034, 0.0012], ["Ga", 0.1673, 0.8378, 0.0014], ["Ga", 0.0001, 0.0001, 0.9998], ["Ga", 0.1669, 0.3293, 0.9994], ["Ga", 0.3381, 0.6711, 1.0], ["Ga", 0.3402, 0.1691, 0.0006], ["Ga", 0.4951, 0.4968, 0.9982], ["Ga", 0.669, 0.8373, 0.0004], ["Ga", 0.5064, 0.0031, 0.0024], ["Ga", 0.6702, 0.3357, 0.9997], ["Ga", 0.8303, 0.67, 0.9999], ["Ga", 0.8346, 0.1681, 0.0009], ["N", 0.1703, 0.6711, 0.0132], ["N", 0.3379, 0.0021, 0.0141], ["N", 0.1695, 0.1651, 0.0136], ["N", 0.3298, 0.4993, 0.0128], ["N", 0.503, 0.8345, 0.0151], ["N", 0.5063, 0.3378, 0.0137], ["N", 0.6601, 0.6647, 0.0132], ["N", 0.8358, 0.0032, 0.0143], ["N", 0.6719, 0.1724, 0.0146], ["N", 0.8365, 0.5052, 0.013], ["N", 0.9979, 0.8341, 0.0141], ["N", 0.0043, 0.3354, 0.0137], ["Ga", 0.1677, 0.6674, 0.0551], ["Ga", 0.3341, 0.0007, 0.0555], ["Ga", 0.1668, 0.1663, 0.055], ["Ga", 0.3329, 0.4998, 0.0546], ["Ga", 0.5006, 0.8332, 0.0558], ["Ga", 0.5014, 0.3346, 0.055], ["Ga", 0.665, 0.666, 0.0547], ["Ga", 0.8336, 0.0003, 0.0554], ["Ga", 0.6678, 0.168, 0.0556], ["Ga", 0.8333, 0.5009, 0.0549], ["Ga", 0.9991, 0.8335, 0.0553], ["Ga", 0.0011, 0.3334, 0.0552], ["N", 0.0, 0.5, 0.0689], ["N", 0.1667, 0.8333, 0.0689], ["N", 0.0, 0.0, 0.0689], ["N", 0.1667, 0.3333, 0.0689], ["N", 0.3333, 0.6667, 0.0689], ["N", 0.3333, 0.1667, 0.0689], ["N", 0.5, 0.5, 0.0689], ["N", 0.6667, 0.8333, 0.0689], ["N", 0.5, 0.0, 0.0689], ["N", 0.6667, 0.3333, 0.0689], ["N", 0.8333, 0.6667, 0.0689], ["N", 0.8333, 0.1667, 0.0689], ["Ga", 0.0, 0.5, 0.1106], ["Ga", 0.1667, 0.8333, 0.1106], ["Ga", 0.0, 0.0, 0.1106], ["Ga", 0.1667, 0.3333, 0.1106], ["Ga", 0.3333, 0.6667, 0.1106], ["Ga", 0.3333, 0.1667, 0.1106], ["Ga", 0.5, 0.5, 0.1106], ["Ga", 0.6667, 0.8333, 0.1106], ["Ga", 0.5, 0.0, 0.1106], ["Ga", 0.6667, 0.3333, 0.1106], ["Ga", 0.8333, 0.6667, 0.1106], ["Ga", 0.8333, 0.1667, 0.1106], ["N", 0.1667, 0.6667, 0.1242], ["N", 0.3333, 1.0, 0.1242], ["N", 0.1667, 0.1667, 0.1242], ["N", 0.3333, 0.5, 0.1242], ["N", 0.5, 0.8333, 0.1242], ["N", 0.5, 0.3333, 0.1242], ["N", 0.6667, 0.6667, 0.1242], ["N", 0.8333, 1.0, 0.1242], ["N", 0.6667, 0.1667, 0.1242], ["N", 0.8333, 0.5, 0.1242], ["N", 0.0, 0.8333, 0.1242], ["N", 1.0, 0.3333, 0.1242], ["Ga", 0.1667, 0.6667, 0.1658], ["Ga", 0.3333, 1.0, 0.1658], ["Ga", 0.1667, 0.1667, 0.1658], ["Ga", 0.3333, 0.5, 0.1658], ["Ga", 0.5, 0.8333, 0.1658], ["Ga", 0.5, 0.3333, 0.1658], ["Ga", 0.6667, 0.6667, 0.1658], ["Ga", 0.8333, 1.0, 0.1658], ["Ga", 0.6667, 0.1667, 0.1658], ["Ga", 0.8333, 0.5, 0.1658], ["Ga", 0.0, 0.8333, 0.1658], ["Ga", 1.0, 0.3333, 0.1658], ["N", 0.0, 0.5, 0.1795], ["N", 0.1667, 0.8333, 0.1795], ["N", 0.0, 0.0, 0.1795], ["N", 0.1667, 0.3333, 0.1795], ["N", 0.3333, 0.6667, 0.1795], ["N", 0.3333, 0.1667, 0.1795], ["N", 0.5, 0.5, 0.1795], ["N", 0.6667, 0.8333, 0.1795], ["N", 0.5, 0.0, 0.1795], ["N", 0.6667, 0.3333, 0.1795], ["N", 0.8333, 0.6667, 0.1795], ["N", 0.8333, 0.1667, 0.1795], ["Ga", 0.0, 0.5, 0.2211], ["Ga", 0.1667, 0.8333, 0.2211], ["Ga", 0.0, 0.0, 0.2211], ["Ga", 0.1667, 0.3333, 0.2211], ["Ga", 0.3333, 0.6667, 0.2211], ["Ga", 0.3333, 0.1667, 0.2211], ["Ga", 0.5, 0.5, 0.2211], ["Ga", 0.6667, 0.8333, 0.2211], ["Ga", 0.5, 0.0, 0.2211], ["Ga", 0.6667, 0.3333, 0.2211], ["Ga", 0.8333, 0.6667, 0.2211], ["Ga", 0.8333, 0.1667, 0.2211], ["N", 0.1667, 0.6667, 0.2348], ["N", 0.3333, 1.0, 0.2348], ["N", 0.1667, 0.1667, 0.2348], ["N", 0.3333, 0.5, 0.2348], ["N", 0.5, 0.8333, 0.2348], ["N", 0.5, 0.3333, 0.2348], ["N", 0.6667, 0.6667, 0.2348], ["N", 0.8333, 1.0, 0.2348], ["N", 0.6667, 0.1667, 0.2348], ["N", 0.8333, 0.5, 0.2348], ["N", 0.0, 0.8333, 0.2348], ["N", 1.0, 0.3333, 0.2348], ["H", 0.3333, 1.0, 0.2565], ["H", 0.1667, 0.1667, 0.2565], ["H", 0.3333, 0.5, 0.2565], ["H", 0.5, 0.8333, 0.2565], ["H", 0.6667, 0.6667, 0.2565], ["H", 0.6667, 0.1667, 0.2565], ["H", 0.8333, 0.5, 0.2565], ["H", 0.0, 0.8333, 0.2565], ["H", 1.0, 0.3333, 0.2565], ["O", 0.1979, 0.3275, 0.6343], ["Ta", 0.5011, 0.8594, 0.9404], ["O", 0.9021, 0.2631, 0.9122], ["O", 0.9698, 0.8347, 0.6803], ["Ta", 0.7842, 0.7988, 0.9337], ["O", 0.3848, 0.8943, 0.8663], ["O", 0.0062, 0.494, 0.9616], ["Ta", 0.7027, 0.7858, 0.7786], ["O", 0.8102, 0.1394, 0.6331], ["O", 0.511, 0.4758, 0.6344], ["O", 0.7355, 0.6568, 0.9015], ["O", 0.644, 0.0233, 0.8373], ["Ta", 0.105, 0.6924, 0.7988], ["O", 0.3532, 0.8876, 0.9253], ["O", 0.6885, 0.6259, 0.8026], ["O", 0.7296, 0.2942, 0.8121], ["O", 0.5169, 0.3357, 0.6786], ["Ta", 0.0307, 0.317, 0.8775], ["O", 0.0032, 0.4805, 0.719], ["O", 0.0036, 0.5116, 0.6378], ["O", 0.5407, 0.548, 0.8482], ["O", 0.6832, 0.8631, 0.9614], ["Ta", 0.4854, 0.6152, 0.715], ["Ta", 0.5575, 0.8974, 0.8689], ["O", 0.3369, 0.6245, 0.7323], ["O", 0.2447, 0.7258, 0.8269], ["O", 0.1398, 0.6374, 0.7642], ["Ta", 0.4955, 0.2311, 0.7659], ["O", 0.796, 0.6568, 0.6356], ["O", 0.2776, 0.3963, 0.8152], ["O", 0.6704, 0.6476, 0.6827], ["Ta", 0.9248, 0.6689, 0.887], ["O", 0.6345, 0.711, 0.7404], ["O", 0.8003, 0.6903, 0.9621], ["O", 0.8241, 0.5018, 0.6806], ["O", 0.1614, 0.8623, 0.6404], ["Ta", 0.6699, 0.501, 0.6617], ["O", 0.7794, 0.5477, 0.8552], ["O", 0.8733, 0.5044, 0.9114], ["O", 0.1244, 0.3678, 0.7705], ["O", 0.2373, 0.1938, 0.6856], ["Sn", 0.5261, 0.5941, 0.8896], ["O", 0.1584, 0.8693, 0.9637], ["O", 0.1485, 0.6943, 0.6846], ["O", 0.5417, 0.0962, 0.7798], ["O", 0.4108, 0.4038, 0.9046], ["O", 0.1083, 0.109, 0.7914], ["Ta", 0.7661, 0.7282, 0.8401], ["Ta", 0.1483, 0.4954, 0.7419], ["O", 0.5126, 0.7792, 0.6926], ["Ta", 0.3381, 0.3403, 0.6573], ["O", 0.5778, 0.7279, 0.9221], ["Ta", 0.8587, 0.3759, 0.9393], ["Ta", 0.3194, 0.2952, 0.9382], ["O", 0.5511, 0.0055, 0.9649], ["O", 0.4375, 0.451, 0.9608], ["O", 0.9361, 0.8102, 0.8599], ["O", 0.9668, 0.3185, 0.6774], ["Ta", 0.2408, 0.2555, 0.7228], ["O", 0.8842, 0.3378, 0.8611], ["Ta", 0.1627, 0.8697, 0.6815], ["Sn", 0.5032, 0.1563, 0.6602], ["O", 0.8161, 0.9799, 0.6829], ["Ta", 0.6944, 0.1035, 0.8012], ["O", 0.7038, 0.3362, 0.9607], ["Ta", 0.9934, 0.5069, 0.6778], ["Ta", 0.0847, 0.2499, 0.804], ["O", 0.0711, 0.1089, 0.7367], ["Ta", 0.8149, 0.1439, 0.6713], ["O", 0.6668, 0.7997, 0.8632], ["O", 0.6708, 0.9387, 0.7799], ["O", 0.6198, 0.3248, 0.7404], ["O", 0.8651, 0.1985, 0.9615], ["O", 0.655, 0.1432, 0.6822], ["O", 0.1097, 0.2408, 0.9068], ["O", 0.4924, 0.3565, 0.7934], ["O", 0.1287, 0.8963, 0.7235], ["O", 0.4112, 0.6937, 0.8761], ["O", 0.6585, 0.3274, 0.6363], ["Ta", 0.085, 0.9617, 0.7571], ["O", 0.4152, 0.4302, 0.7326], ["O", 0.3525, 0.0067, 0.6838], ["O", 0.156, 0.2812, 0.9594], ["O", 0.8144, 0.873, 0.8146], ["O", 0.3127, 0.1513, 0.7489], ["O", 0.1482, 0.8744, 0.7851], ["O", 0.888, 0.1823, 0.797], ["O", 0.2398, 0.0929, 0.9177], ["O", 0.8925, 0.8504, 0.7622], ["O", 0.1573, 0.3622, 0.7156], ["Ta", 0.1913, 0.9112, 0.9259], ["O", 0.3846, 0.493, 0.6806], ["O", 0.3594, 0.1841, 0.6359], ["O", 0.3246, 0.6655, 0.6351], ["O", 0.3734, 0.7061, 0.9617], ["O", 0.9773, 0.814, 0.9181], ["O", 0.0251, 0.6118, 0.8589], ["O", 0.6073, 0.9726, 0.904], ["O", 0.9724, 0.0012, 0.9608], ["O", 0.9386, 0.9518, 0.6331], ["O", 0.6509, 0.8194, 0.6362], ["Sn", 0.4813, 0.8126, 0.6543], ["O", 0.1669, 0.5015, 0.878], ["Ta", 0.9692, 0.1418, 0.9361], ["Ta", 0.2311, 0.701, 0.8667], ["Ta", 0.8682, 0.4536, 0.832], ["O", 0.4924, 0.6557, 0.7901], ["O", 0.026, 0.4815, 0.8117], ["O", 0.0499, 0.2287, 0.8454], ["O", 0.4974, 0.9896, 0.6362], ["Ta", 0.8247, 0.8353, 0.6613], ["O", 0.1404, 0.7662, 0.8946], ["Ta", 0.4705, 0.5005, 0.8101], ["O", 0.3663, 0.1891, 0.9623], ["O", 0.9212, 0.6338, 0.8085], ["O", 0.8559, 0.982, 0.9144]]}, "definitions": "The barrier for holes is the channel's valence edge less the insulator's, and that for electrons is the insulator's conduction edge less the channel's. By our own rule, the glass's valence edge passes over one filled level for every 20 anions, which in oxides usually puts it 0.2 to 0.7 eV under the highest, and with nitrogen can put it further. Its conduction edge passes over up to as many empty levels that are spread over fewer than ten atoms.", "run_times": ["r²SCAN and HSE06 on the channel's crystal (4 atoms): 11 s on 16 vCPUs (Intel Xeon).", "melt, quench and vibrations of the glass with PET-MAD, 6 runs (100 atoms): 911 to 2,819 s each on 4 vCPUs (AMD EPYC, Intel Xeon).", "r²SCAN relaxation of the glass in the DFT code, 6 runs (100 atoms): 251 to 577 s each on 16 vCPUs (Intel Xeon).", "levels of the glass in the DFT code, once with HSE06 and twice with dielectric-dependent PBE0, 6 runs (100 atoms): 369 to 763 s each on 16 vCPUs (Intel Xeon).", "melt and quench of the insulator on the channel with PET-MAD, 10 runs (284 atoms): 1,287 to 4,388 s each on 16 vCPUs (AMD EPYC).", "r²SCAN relaxation of the stack in the DFT code, 10 runs (374 atoms): 562 to 1,865 s each on 16 vCPUs (Intel Xeon)."]}